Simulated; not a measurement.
{"formula": "AsSe2", "space_group": "C2", "property": "relaxed structure and formation energy", "method": {"name": "r²SCAN+rVV10", "program": "dft", "known_error": "On layered crystals in our tests, it missed measured formation enthalpies by 0.08 eV per atom and volumes by 1.9% on average. Its competing phases and elements may have used one too. Put on one zero, their energies agreed within 0.13 meV per atom in nine of ten, but about one magnetic run in fifty ended in another state."}, "notes": ["A learned potential took the relaxation's first steps, and DFT finished it. No distortion of lower symmetry was looked for, except any that an order of spins or orbitals brings, so the crystal may be unstable against one.", "The hull is built from a list of measured and predicted phases of these elements, in the same method. Most of those were relaxed by a learned potential and then loosely by DFT, which in a few left the potential's cell as it was.", "A label such as As1 counts that element's sites, in the structure's order.", "The formation energy is relative to grey As and trigonal Se.", "The gap in r²SCAN+rVV10 is typically 20 to 30% too narrow, by our tests."], "structure": {"cell": {"a": 15.449, "b": 4.167, "c": 11.925, "beta": 124.1}, "sites": [["As", "4c", 0.1322, 0, 0.4403], ["As", "4c", 0.1841, 0.9133, 0.059], ["Se", "4c", 0.0333, 0.2789, 0.932], ["Se", "4c", 0.0916, 0.3678, 0.5662], ["Se", "4c", 0.168, 0.7924, 0.8515], ["Se", "4c", 0.2039, 0.3793, 0.3512]], "relaxed_in": "r²SCAN+rVV10", "before_relaxation": {"source": "a calculated one from the Alexandria database", "space_group": "C2", "cell": {"a": 15.456, "b": 4.167, "c": 12.584, "beta": 118.8}, "sites": [["As", "4c", 0.1393, 0, 0.4581], ["As", "4c", 0.1732, 0.9673, 0.0431], ["Se", "4c", 0.0323, 0.3476, 0.9311], ["Se", "4c", 0.0862, 0.3816, 0.5689], ["Se", "4c", 0.1845, 0.8613, 0.8617], ["Se", "4c", 0.2067, 0.3927, 0.3609]]}}, "values": {"formation_energy_eV_per_atom": -0.099, "energy_above_hull_meV_per_atom": 15, "cohesive_energy_eV_per_atom": 2.92, "band_gap_eV": 1.28, "gap_is_direct": false, "least_direct_gap_eV": 1.4, "density_g_per_cm3": 4.87, "volume_Å3_per_atom": 26.48, "magnetic_order": "none", "dimensions_of_bonding": 2, "is_polar": true, "nearest_neighbours_Å": {"Se–Se": 2.34, "As–Se": 2.4}, "neighbours": {"As1": "3 Se (1 at 2.40, 1 at 2.46 and 1 at 2.48 Å) [AsSe₃ trigonal pyramid]", "As2": "3 Se (1 at 2.40 and 2 at 2.47 Å) [AsSe₃ trigonal pyramid]", "Se1": "1 Se at 2.36 Å and 1 As at 2.47 Å (Se–Se–As 102°)", "Se2": "1 Se at 2.34 Å and 1 As at 2.46 Å (Se–Se–As 102°)", "Se3": "2 As at 2.40 and 2.47 Å (99° apart)", "Se4": "2 As at 2.40 and 2.48 Å (99° apart)"}, "lowest_mixture_of_other_formulas": [{"formula": "As2Se3", "space_group": "P2_1/c", "share_of_atoms": 0.833, "formation_energy_eV_per_atom": -0.137, "structure_is_from": "the Materials Project"}, {"formula": "Se", "share_of_atoms": 0.167}], "energy_above_that_mixture_meV_per_atom": 15}, "notes_on_the_results": {"notes": ["Through its 3 Se, each As shares corners with 2 As (As–Se–As 99°).", "The strongest bonds, judged by their lengths, form layers, and the shortest contact between those is Se–Se at 3.34 Å.", "Another structure of this formula, one built by analogy with a form of AsS₂, in space group P2_1, whose strongest bonds, judged by their lengths, form chains, lies 6 meV per atom above the crystal.", "No moments survive from a start with parallel spins.", "The band gap is indirect, from a point near k = (1, 0.23, 0) to the zone-boundary point k = (1, 0, −0.5). The least direct gap lies at a point near k = (0.9, 0.23, −0.52). Here k is in the reciprocal axes of the conventional cell."]}, "run_times": {"relaxation_and_ground_state": ["The learned potential PET-MAD, first guess at the structure, which DFT may not use (12 atoms): 15 s on 4 vCPUs (AMD EPYC).", "r²SCAN+rVV10 single point (12 atoms, 36 k-points, spin-polarised): 36 s on 4 vCPUs (Intel Xeon).", "r²SCAN+rVV10 relaxation, 3 runs (12 atoms): from 7 s (36 k-points, 2 steps) to 25 s (36 k-points, 11 steps) on 16 vCPUs (AMD EPYC), summing to 47 s.", "r²SCAN+rVV10 single point with band energies, 2 runs (12 atoms, 36 k-points): 15 s (bands at 36 k-points) and 17 s (bands at 84 k-points) on 16 vCPUs (Intel Xeon).", "r²SCAN+rVV10 single point with band energies, 2 runs (12 atoms, 36 k-points, bands at 15 k-points): 19 to 23 s each on 4 vCPUs.", "Together these used 27 vCPU-minutes."]}}